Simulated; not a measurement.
{"formula": "Y4Ag3Au", "space_group": "P4/mmm", "property": "Mössbauer parameters", "of": {"nucleus": "197Au"}, "method": {"name": "r²SCAN", "program": "dft", "known_error": "Those of linear gold(I) were 11 to 38% too small, and those of square-planar gold(III) up to 1.9 mm/s off, most of all where the measured one is near zero."}, "notes": ["Spin–orbit coupling is left out, which can move the gradients at and beside Au. In our tests it moved some heavy elements' by next to nothing, and Bi's in Bi₂Se₃ by over half.", "The line was fitted to shifts from −1.47 to +2.45 mm/s, so one outside that range may be further off."], "structure": {"cell": {"a": 3.614, "c": 14.469}, "sites": [["Y", "2g", 0, 0, 0.126], ["Y", "2g", 0, 0, 0.3786], ["Ag", "1c", 0.5, 0.5, 0], ["Ag", "2h", 0.5, 0.5, 0.2504], ["Au", "1d", 0.5, 0.5, 0.5]], "relaxed_in": "r²SCAN", "starting_structure": "a calculated one from the Alexandria database"}, "values": {"sites": {"Au": {"isomer_shift_mm_per_s": null, "quadrupole_splitting_mm_per_s": -0.46, "Vzz_1e21_V_per_m2": -4.38, "asymmetry": 0, "Vzz_axis": "along c"}}}, "ground_state": {"method": "r²SCAN", "program": "dft", "energy_above_hull_meV_per_atom": 6, "magnetic_order": "none"}, "notes_on_the_results": {"notes": ["The parameters are for atoms at rest. Velocities are for the γ ray of 77.3 keV. The splitting has the sign of eQVzz, for the ground level's tabulated quadrupole moment Q of +547 mb (Stone, IAEA, INDC(NDS)-0833, 2021).", "At Au the isomer shift comes out as +6.13 mm/s.", "By Löwdin's projections in the DFT code, Au's d orbitals hold 9.59 electrons, and dxy + dx²−y² − (dxz + dyz)/2 − dz² is +0.01, with z along the axis of Vzz. These counts move charge from anions to cations, so they compare only between sites with like neighbours, and to about 0.03 electron. A positive imbalance makes Vzz more positive, but uneven p orbitals, which aren't counted, often outweigh it.", "The isomer shift is against a source in Pt, from the density at the nucleus by a straight line that is fitted to the measured shifts of 12 sites. It misses those by nearly a fifth of their range, so the shift isn't given as a value."]}, "run_times": {"this_property": ["r²SCAN single point with electric field gradients (8 atoms, 2,048 k-points): 2.3 min on 4 vCPUs (Intel Xeon).", "r²SCAN single point with electric field gradients on a coarser k-mesh as a check (8 atoms, 972 k-points): 54 s on 4 vCPUs (Intel Xeon).", "r²SCAN single point (8 atoms, 484 k-points): 24 s on 4 vCPUs (AMD EPYC).", "Together these used 14 vCPU-minutes."]}}